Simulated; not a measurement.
{"formula": "SrCaSn2S4", "space_group": "P2/m", "property": "electric field gradients and quadrupole couplings", "method": {"name": "r²SCAN+rVV10", "program": "dft", "known_error": "In our tests on 74 crystals, 83 quadrupole couplings of various elements lay typically 10% from the measured ones, and within 25% four times in five, though small ones can be far off."}, "notes": ["The gradients are for atoms at rest. Vzz is the tensor's principal value of largest size. A coupling is the size of eQVzz/h, for the isotope's tabulated quadrupole moment Q (Stone, IAEA, INDC(NDS)-0833, 2021). A site's number counts its element's sites in the structure's order.", "Spin–orbit coupling is left out, which can move the gradients at and beside Sn. In our tests it moved some heavy elements' by next to nothing, and Bi's in Bi₂Se₃ by over half.", "The remaining notes are on the crystal's structure and ground state.", "The gap in r²SCAN+rVV10 is typically 20 to 30% too narrow, by our tests."], "caution": "Some of these results are doubtful; see the notes after them.", "values": {"sites": {"Sr": {"Vzz_1e21_V_per_m2": -0.72, "asymmetry": 0.32, "isotope": "87Sr", "quadrupole_coupling_size_MHz": 5.29, "highest_NQR_line_MHz": 0.875}, "Ca": {"Vzz_1e21_V_per_m2": 0.25, "asymmetry": 0.57, "isotope": "43Ca", "quadrupole_coupling_size_MHz": 0.247, "highest_NQR_line_MHz": 0.051}, "Sn1": {"Vzz_1e21_V_per_m2": 0.22, "asymmetry": 0.39}, "Sn2": {"Vzz_1e21_V_per_m2": -0.166, "asymmetry": 0.84}, "S1": {"Vzz_1e21_V_per_m2": -1.18, "asymmetry": 0.87, "Vzz_axis": "at 81° to its shortest bond (to Ca)", "isotope": "33S", "quadrupole_coupling_size_MHz": 1.99, "highest_NQR_line_MHz": 1.11}, "S2": {"Vzz_1e21_V_per_m2": 1.26, "asymmetry": 0.27, "Vzz_axis": "at 19° to its shortest bond (to Ca)", "isotope": "33S", "quadrupole_coupling_size_MHz": 2.11, "highest_NQR_line_MHz": 1.07}}}, "structure": {"cell": {"a": 7.148, "b": 4.126, "c": 7.2, "beta": 109.29}, "sites": [["Sr", "1a", 0, 0, 0], ["Ca", "1e", 0.5, 0.5, 0], ["Sn", "1f", 0, 0.5, 0.5], ["Sn", "1g", 0.5, 0, 0.5], ["S", "2m", 0.259, 0, 0.7557], ["S", "2n", 0.257, 0.5, 0.2484]], "relaxed_in": "r²SCAN+rVV10", "starting_structure": "a calculated one from the Alexandria database"}, "ground_state": {"method": "r²SCAN+rVV10", "program": "dft", "energy_above_hull_meV_per_atom": 105, "magnetic_order": "none"}, "notes_on_the_results": {"notes": ["By Löwdin's projections, S1's p orbital along the axis of Vzz holds 1.60 electrons, and the two across it 1.59 each on average; S2's p orbital along the axis of Vzz holds 1.58 electrons, and the two across it 1.59 each on average. These counts move charge from anions to cations, so they compare only between sites with like neighbours, and to about 0.03 electron. In our tests an imbalance of under 0.2 electron followed the gradient poorly.", "Where the asymmetry is near 1, Vzz's sign and axis say little."]}, "run_times": {"this_property": ["r²SCAN+rVV10 single point with electric field gradients (8 atoms, 210 k-points): 17 s on 4 vCPUs (AMD EPYC).", "r²SCAN+rVV10 single point (8 atoms, 210 k-points): 23 s on 4 vCPUs (AMD EPYC).", "Together these used 2.7 vCPU-minutes."]}}